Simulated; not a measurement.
{"formula": "ZrVSi", "space_group": "P4/nmm", "property": "shifts of the vibrations at Γ with pressure", "method": {"name": "harmonic modes at Γ, from force constants by displacements in r²SCAN, in cells with 2% less and more volume, with the shape and atoms relaxed, in the same magnetic order", "program": "The DFT code, with our own scripts for the modes and their slopes", "known_error": "In our only test on a metal, Sb, the slope was nearly twice the measured one, while in 14 insulators without moments, half of 62 measured slopes, all under 10 cm⁻¹ per GPa, were met within 0.4."}, "notes": ["A Grüneisen parameter is −d ln ν/d ln V, and a slope is that times the frequency over the bulk modulus, both at zero pressure and 0 K.", "In our tests, two codes' Grüneisen parameters differed by up to 0.15 for lines above 170 cm⁻¹, and mostly by up to 0.4 for those from 90 to 150, and none under 90 was compared. For a line near 90 cm⁻¹ that pressure softens fast, they were −5.9 and −4.4.", "In our tests on 20 non-magnetic metals in r²SCAN, 1.5 times the k-points along each axis changed the highest line's Grüneisen parameter by 3% or less in 18, and by 10 and 14% in the other two.", "The k-points can move a metal's low modes far: in our tests a denser mesh raised one by half in one metal, and made a large imaginary one real in another."], "caution": "Some of these results are doubtful; see the notes after them.", "values": {"highest_mode_slope_cm-1_per_GPa": 3.5, "highest_mode_gruneisen_parameter": 1.42, "least_gruneisen_parameter_of_modes_from_50_cm-1": null, "modes": [{"frequency_cm-1": 152, "symmetry": "Eg", "allowed_in": "Raman", "gruneisen_parameter": 1.1, "slope_cm-1_per_GPa": 1.1, "kinetic_energy_and_motion": "Zr 81%, Si 15%"}, {"frequency_cm-1": 191, "symmetry": "Eu", "allowed_in": "infrared", "gruneisen_parameter": 1.53, "slope_cm-1_per_GPa": 1.9, "kinetic_energy_and_motion": "V 64%, Zr 36%"}, {"frequency_cm-1": 199, "symmetry": "A1g", "allowed_in": "Raman", "gruneisen_parameter": 1.9, "slope_cm-1_per_GPa": 2.5, "kinetic_energy_and_motion": "Zr 100%"}, {"frequency_cm-1": 221, "symmetry": "A2u", "allowed_in": "infrared", "gruneisen_parameter": 1.6, "slope_cm-1_per_GPa": 2.3, "kinetic_energy_and_motion": "Zr 46%, V 41%"}, {"frequency_cm-1": 287, "symmetry": "Eg", "allowed_in": "Raman", "gruneisen_parameter": 1.64, "slope_cm-1_per_GPa": 3.1, "kinetic_energy_and_motion": "V 79%"}, {"frequency_cm-1": 319, "symmetry": "B1g", "allowed_in": "Raman", "gruneisen_parameter": 1.26, "slope_cm-1_per_GPa": 2.6, "kinetic_energy_and_motion": "V 100%; stretches V–Si"}, {"frequency_cm-1": 321, "symmetry": "A1g", "allowed_in": "Raman", "gruneisen_parameter": null, "slope_cm-1_per_GPa": null, "kinetic_energy_and_motion": "Si 100%; stretches V–Si"}, {"frequency_cm-1": 368, "symmetry": "Eg", "allowed_in": "Raman", "gruneisen_parameter": 1.5, "slope_cm-1_per_GPa": 3.6, "kinetic_energy_and_motion": "Si 74%, V 18%; stretches V–Si"}, {"frequency_cm-1": 370, "symmetry": "Eu", "allowed_in": "infrared", "gruneisen_parameter": 1.44, "slope_cm-1_per_GPa": 3.5, "kinetic_energy_and_motion": "Si 84%; stretches V–Si"}, {"frequency_cm-1": 382, "symmetry": "A2u", "allowed_in": "infrared", "gruneisen_parameter": 1.42, "slope_cm-1_per_GPa": 3.5, "kinetic_energy_and_motion": "Si 71%, V 29%; stretches V–Si"}], "bulk_modulus_GPa": 153, "percent_change_of_axes_for_1_percent_of_volume": {"a": 0.35, "c": 0.31}}, "structure": {"origin_choice": 2, "cell": {"a": 3.678, "c": 7.233}, "sites": [["Zr", "2c", 0.25, 0.25, 0.3591], ["V", "2a", 0.75, 0.25, 0], ["Si", "2c", 0.25, 0.25, 0.756]], "relaxed_in": "r²SCAN", "starting_structure": "a measured one from the Crystallography Open Database"}, "ground_state": {"method": "r²SCAN", "program": "dft", "energy_above_hull_meV_per_atom": 0, "magnetic_order": "antiferromagnetic", "kind_of_order_is_decided_in_this_method": false}, "notes_on_the_results": {"notes": ["The moments nearly vanish within this range of volume, which may be part of what moves the lines.", "The line at 321 cm⁻¹ moves too unevenly on the two sides to have a single slope. Squeezing and stretching give Grüneisen parameters of 4.99 and 1.55. Any other figure for such a line is the mean of the two sides', and counts as no value.", "If it's really a metal, free electrons largely hide the infrared lines.", "A separate calculation of its harmonic spectrum, by frozen waves, found no imaginary mode at its own wavevectors.", "The remaining notes are on the crystal's structure and ground state.", "The magnetic order is undecided, since the lowest states are too close to rank with confidence. Only some starts reach its moments, and DFT often gives such a metal moments that the real one lacks, so this one's may not be real."]}, "run_times": {"this_property": ["r²SCAN relaxation in a fixed cell, 6 runs (12 atoms, 484 k-points, spin-polarised): from 27 s to 47 s (both of those: 2 steps) on 16 vCPUs (AMD EPYC), summing to 4.0 min.", "r²SCAN finite-difference Γ-point phonons with their ground state, 3 runs (12 atoms, 484 k-points): from 1.8 min to 9.7 min (spin-polarised) on 16 vCPUs (AMD EPYC), summing to 19 min.", "Together these used 6.2 vCPU-hours."]}}